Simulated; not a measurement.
{"formula": "KTl2CdBr5", "space_group": "Cmc2_1", "property": "orbital make-up of the electronic states", "method": {"name": "r²SCAN+rVV10, with Löwdin's projections of the states", "program": "our DFT code", "known_error": "In our tests on 61 crystals, our DFT code and VASP agreed within 0.05 eV on a centre and 1 point on a share nine times in ten, but another choice of orbitals often changes a share by 10 to 60% of itself, and typically moves a centre by 0.1 eV, or by 0.3 for an early metal's d and 0.7 for a metal's p."}, "notes": ["Our DFT code projects the states on free atoms' orbitals, made orthogonal by Löwdin's method, and our own script averages over energy, so counts and shares are approximate.", "A shell's centre is the mean energy of the middle 80% of its filled states, over all its element's atoms, and its marks are the means around their 10% and 90% points. Its count includes its share of the bonds, so a formally empty shell has one too.", "In our tests against measurement (in arXiv:1505.05245 and arXiv:2007.11150), r²SCAN put the d states of Zn and Cd 1.6 to 3.2 eV too high.", "Energies are from the valence-band top, and states are counted down to −17 eV. A shell may have gaps between its marks, so its centre is a mean and needn't be a level. Weight in a distant band can pull a mark far out, and the centre too.", "The shares of the highest filled and the lowest empty state are means over any states that are degenerate with them. Those within 0.3 eV can differ, since a flatter band nearby can outweigh that state.", "The rest of the states lies in shells that aren't named, such as most elements' outer s, or in no orbital, as between the atoms. At the lowest empty state it is so large that the named shells are a poor description. Most metals' empty p shells aren't projected on, so their neighbours' counts and shares take in part of that weight.", "These states are calculated without spin–orbit coupling, which would split Br 4p and Tl 6p.", "The remaining notes are on the crystal's structure and ground state.", "Without spin–orbit coupling, the gap in r²SCAN+rVV10 of a halide of Tl or Pb is typically about 10% too narrow.", "With spin–orbit coupling a gap in r²SCAN+rVV10 is usually too narrow, so it needn't be nearer the real one than the gap without."], "caution": "The crystal's structure or ground state is in some doubt; see the notes after the results.", "values": {"filled_shells": {"K 3p": {"electrons_per_atom": 6.0, "centre_eV": -12.67, "lower_mark_eV": -13.0, "upper_mark_eV": -12.5}, "Tl 6s": {"electrons_per_atom": 1.9, "centre_eV": -3.65, "lower_mark_eV": -4.9, "upper_mark_eV": -0.5}, "Tl 6p": {"electrons_per_atom": 0.8, "centre_eV": null, "lower_mark_eV": null, "upper_mark_eV": -1.2}, "Cd 4d": {"electrons_per_atom": 10.0, "centre_eV": -7.64, "lower_mark_eV": -7.7, "upper_mark_eV": -7.6}, "Br 4p": {"electrons_per_atom": 5.5, "centre_eV": -1.71, "lower_mark_eV": -3.4, "upper_mark_eV": -0.8}}, "shares_within_0.3_eV_of_the_valence_band_top_percent": {"Br 4p": 71, "Tl 6s": 26, "Tl 6p": 2, "the rest": 1}, "shares_within_0.3_eV_of_the_conduction_band_bottom_percent": {"Tl 6p": 48, "Br 4p": 14, "Tl 6s": 1, "the rest": 37}, "shares_of_the_highest_filled_state_percent": {"Br 4p": 68, "Tl 6s": 30, "Tl 6p": 1, "the rest": 1}, "shares_of_the_lowest_empty_state_percent": {"Tl 6p": 34, "Br 4p": 16, "the rest": 49}}, "structure": {"cell": {"a": 4.164, "b": 18.908, "c": 15.553}, "sites": [["K", "4a", 0, 0.0454, 0], ["Tl", "4a", 0, 0.3579, 0.1615], ["Tl", "4a", 0, 0.4264, 0.8026], ["Cd", "4a", 0, 0.2636, 0.4143], ["Br", "4a", 0, 0.0118, 0.6837], ["Br", "4a", 0, 0.1228, 0.4609], ["Br", "4a", 0, 0.2122, 0.0325], ["Br", "4a", 0, 0.2551, 0.7894], ["Br", "4a", 0, 0.4034, 0.3658]], "relaxed_in": "r²SCAN+rVV10", "starting_structure": "a calculated one from the Alexandria database"}, "ground_state": {"method": "r²SCAN+rVV10", "program": "our DFT code", "energy_above_hull_meV_per_atom": 78, "magnetic_order": "none"}, "notes_on_the_results": {"notes": ["Part of Tl 6p lies far down, among the s bands, which pull its lower mark down to −14.1 eV, and can pull its centre too, which comes out at −4.14 eV, so neither is given as a value.", "The highest energy at which K 3p holds most of the states is −12.46 eV, and the next band begins 2.25 eV above that.", "The remaining notes are on the crystal's structure and ground state.", "The crystal's relaxation moved far from the starting structure."]}, "run_times": {"this_property": ["Our DFT code, r²SCAN+rVV10 single point with density of states (18 atoms, 108 k-points, 784-point k-mesh for the density of states): 3.2 min on 16 vCPUs (Intel Xeon)."]}}